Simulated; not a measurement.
{"layers_of": "iPr-amd", "formula": "C8H17N2", "series": "Only the coverage changes.", "abbreviations": {"iPr-amd": "N,N'-diisopropylacetamidinate, C8H17N2"}, "face": "η₂-CuAl(001)", "about": "Part of a network of reactions for the thermal atomic layer deposition of CuAl on itself. The slab was cut from the crystal at rev-vdW-DF2's lattice (a = 12.064, b = 4.085, c = 6.914 Å), and is 11.3 Å thick, with its lowest 70% of atoms held and Al and Cu outermost. That cell is monoclinic, with β = 124.9°. In rev-vdW-DF2 it had the lowest surface energy of 43 endings of 6 low-index faces that aren't polar, each in its smallest cell, at chemical potentials midway between those of the film's equilibria with its two neighbouring solids. In rev-vdW-DF2's tests of this slab with Cl, CO and an adatom, a finer k-mesh than the energies' moved an energy of adsorption by up to 0.02 eV (1.6%), a wider cell (where the site was the same) by 0.01 eV (1.1%), and more held layers by 0.05 eV (3.6%), where the percentages are of those energies' mean size. The film is taken to be this form of the crystal, though it may grow in another, or be amorphous.", "method": "Plane-wave PAW DFT in our DFT code. rev-vdW-DF2 made the structures and vibrations, from starts that learned potentials proposed, and r²SCAN+rVV10, optB88-vdW and RPBE are single points on those structures. optB88-vdW is close kin to rev-vdW-DF2, so their agreement shows little. RPBE has no dispersion, so it binds large fragments too weakly, to the slab and to each other. A star marks what is adsorbed. Energies are electronic, with no zero-point energy unless they say so. PET-MAD ran with D3 dispersion. The slab is Al72Cu66, with its lowest 96 atoms held, in a cell of 1.48 nm² by 32.5 Å, with a dipole correction. Its k-mesh is 2×2 shifted for structures and 3×3 shifted for energies, which are extrapolated from a Gaussian smearing of 0.2 eV. Each energy had a search for lower electronic states. rev-vdW-DF2's also tested for a magnet, and the other methods have spin only where it found one. Each layer is the lowest that was found with every copy whole and touching the slab, and with no atom of the slab over about 1.8 Å from its site. It has to repeat with the cell, so an order that doesn't fit is missed. Copies may not come within bonding distance, of about 1.25 single bonds, except by metal, Si or B atoms, or as bare P. Nothing here tests a layer against breaking up, or against a compound of the film. The cell holds only a few copies, and some counts can't pack evenly in it. So where the binding jumps, and by how much, depends on the cell as well as on the ligand. ", "known_errors": ["Against 9 binding energies of H, O and small molecules on Ru, Rh and Ir, derived from measurements, the mean absolute error was 0.33 eV (29% of the mean size) in rev-vdW-DF2, 0.49 (43%) in r²SCAN+rVV10, 0.33 (29%) in optB88-vdW and 0.29 (25%) in RPBE. In rev-vdW-DF2, all of them were too strong. RPBE's error is mostly that of NH₃ and two alkanes, which it binds too weakly or not at all. In rev-vdW-DF2, 7 differences between them of over 0.2 eV (0.61 on average) were 25% off, and 100% had the right sign. So rev-vdW-DF2 missed our pass mark (0.2 eV and 25%, with differences under 50% off and 85% right in sign). Trends between faces are barely tested. No measured case had a halogen, a precursor or a large ligand, or was on Mo or a compound.", "Against the 7 densest layers seen in vacuum on Ru and Rh, the mean absolute error was 0.10 of a layer (17% of the mean size) in rev-vdW-DF2, 0.14 (23%) in r²SCAN+rVV10, 0.10 (17%) in optB88-vdW and 0.08 (14%) in RPBE. Ours end where one more molecule binds by under 30 kT, partly at assumed temperatures, and Cl's and Br's were 56% and 31% too dense in rev-vdW-DF2, though slow sticking may limit the measured ones. Against 2 measured falls of binding with coverage on Ru, the mean absolute error was 0.18 eV (41% of the mean size) in rev-vdW-DF2, 0.15 (34%) in r²SCAN+rVV10, 0.18 (40%) in optB88-vdW and 0.07 (16%) in RPBE. So rev-vdW-DF2 met our pass mark (20% in the layers, and 0.2 eV and 50% in the falls). No measured case was of a large ligand, or on Mo or a compound.", "For 42 random fragments and faces, a search twice as long from another seed differed by 0.010 eV a copy on average over 216 counts (4% of their mean change with coverage), and 0.24 at worst, where no atom of the slab had moved by over 0.8 Å. Where one had, it was 0.037 eV a copy on average over 69 counts (11% of their mean change with coverage), and 0.23 at worst.", "In 54 random cases with no spin in the narrower cells, VASP's r²SCAN+rVV10 gave the changes in a copy's mean energy with coverage within 0.011 eV of this program's on average (2.4% of their mean size), and 0.05 eV at worst."], "search": "At each count the learned potential PET-MAD began 48 to 112 relaxations, of ordered and random arrangements and of changes to the lowest. Another learned potential also ranked the lowest, with short anneals. DFT relaxed up to 5 of each count, and a lower one may exist.", "reaction": "8 CH4(g) + 2 NH3(g) → iPr-amd* + 10.5 H2(g)", "how_to_read": "A further copy's energy is the mean for those added since the row before. Structures have z from the clean slab's highest atom, and leave out H. Distances between copies leave out H.", "clean_face_in_rev-vdW-DF2": {"sides_Å": [[12.74, 0.0], [-3.93, 11.61]], "repeats_of_its_smallest_cell": 6, "work_function_eV": 4.1, "highest_atoms_Å": "Cu 5.43 1.84 -1.24; Cu 4.12 5.71 -1.24; Cu 11.80 1.84 -1.24; Cu 2.81 9.58 -1.24; Cu 10.49 5.71 -1.24; Cu 9.18 9.58 -1.24; Cu 1.22 0.41 -1.15; Cu -0.09 4.28 -1.15; Cu 7.58 0.41 -1.15; Cu -1.40 8.15 -1.15; Cu 6.27 4.28 -1.15; Cu 4.96 8.15 -1.15; Al 1.36 11.24 -0.17; Al 3.98 3.50 -0.17; Al 7.73 11.24 -0.17; Al 2.67 7.37 -0.17; Al 10.35 3.51 -0.17; Al 9.05 7.38 -0.16; Cu 3.32 1.12 -0.03; Cu 2.01 4.99 -0.03; Cu 9.69 1.12 -0.03; Cu 0.70 8.86 -0.03; Cu 8.38 5.00 -0.03; Cu 7.07 8.86 -0.03; Al -1.30 10.34 0.00; Al 1.32 2.60 0.00; Al 5.07 10.34 0.00; Al 0.01 6.47 0.00; Al 7.69 2.60 0.00; Al 6.38 6.47 0.00"}, "layers": [{"copies": 1, "per_nm²": 0.7, "each_further_copy_eV": {"rev-vdW-DF2": 4.52, "r²SCAN+rVV10": 5.31, "optB88-vdW": 4.23, "RPBE": 7.56, "range": "3.33 eV, 62% of their mean size (1.08 eV without RPBE)", "signs": "agree"}, "in_rev-vdW-DF2": {"copies_by_their_bonds": {"N to 1 Al (×2)": 1}, "bonds_to_the_slab_Å": {"N–Al": "1.94 to 1.96"}, "mean_bader_charge_e": -1.0, "work_function_eV": 3.31, "largest_move_of_a_slab_atom_Å": 0.49, "structure_Å": "C 4.15 8.75 4.23; C 3.98 8.81 2.73; N 3.50 7.74 2.08; C 3.20 6.45 2.77; C 4.39 5.76 3.43; C 1.92 6.46 3.62; N 4.36 9.92 2.09; C 4.65 11.20 2.82; C 3.39 11.86 3.39; C 5.86 11.20 3.76"}}, {"copies": 2, "per_nm²": 1.4, "each_further_copy_eV": {"rev-vdW-DF2": 4.45, "r²SCAN+rVV10": 5.27, "optB88-vdW": 4.08, "RPBE": 7.75, "range": "3.67 eV, 68% of their mean size (1.19 eV without RPBE)", "signs": "agree"}, "mean_of_all_copies_eV": {"rev-vdW-DF2": 4.48, "r²SCAN+rVV10": 5.29, "optB88-vdW": 4.16, "RPBE": 7.66}, "in_rev-vdW-DF2": {"copies_by_their_bonds": {"N to 1 Al (×2)": 2}, "bonds_to_the_slab_Å": {"N–Al": "1.96"}, "to_the_nearest_other_copy_Å": "4.03", "mean_bader_charge_e": -1.02, "work_function_eV": 2.84, "largest_move_of_a_slab_atom_Å": 0.47, "structure_Å": "C 3.62 8.94 4.23; C 3.82 8.88 2.73; N 3.40 7.79 2.07; C 3.02 6.54 2.78; C 4.22 5.80 3.38; C 1.78 6.61 3.69; N 4.36 9.94 2.10; C 4.78 11.17 2.82; C 3.65 11.96 3.49; C 6.06 11.01 3.65; C -2.73 8.93 4.23; C -2.54 8.88 2.73; N -2.97 7.79 2.07; C -3.35 6.54 2.78; C -2.15 5.79 3.37; C -4.58 6.60 3.69; N -2.00 9.94 2.10; C -1.59 11.17 2.82; C -2.71 11.95 3.50; C -0.30 11.01 3.64"}}, {"copies": 3, "per_nm²": 2.0, "each_further_copy_eV": {"rev-vdW-DF2": 6.26, "r²SCAN+rVV10": 7.03, "optB88-vdW": 5.8, "RPBE": 10.95, "range": "5.15 eV, 69% of their mean size (1.23 eV without RPBE)", "signs": "agree"}, "mean_of_all_copies_eV": {"rev-vdW-DF2": 5.08, "r²SCAN+rVV10": 5.87, "optB88-vdW": 4.7, "RPBE": 8.75}, "in_rev-vdW-DF2": {"copies_by_their_bonds": {"N to 1 Al (×2)": 3}, "bonds_to_the_slab_Å": {"N–Al": "1.94 to 2.05"}, "to_the_nearest_other_copy_Å": "3.21 to 3.26", "mean_bader_charge_e": -1.03, "work_function_eV": 2.52, "largest_move_of_a_slab_atom_Å": 0.55, "structure_Å": "C 4.64 5.64 4.17; C 5.04 5.31 2.74; N 4.60 4.17 2.17; C 4.15 3.05 3.05; C 2.69 3.08 3.50; C 5.10 2.76 4.22; N 5.78 6.22 2.08; C 6.51 7.29 2.83; C 7.61 6.72 3.73; C 5.69 8.41 3.46; C -0.56 11.00 4.28; C -0.30 10.88 2.79; N -1.32 10.59 1.97; C -2.73 10.50 2.38; C -3.35 11.74 3.00; C -3.16 9.23 3.09; N 0.95 11.11 2.30; C 2.05 11.15 3.30; C 2.48 9.74 3.67; C 3.23 11.95 2.78; C -0.86 4.61 4.28; C -1.08 4.81 2.79; N -1.80 3.87 2.14; C -2.64 2.90 2.90; C -3.90 3.55 3.46; C -1.98 1.98 3.94; N -0.53 5.87 2.17; C 0.24 6.87 2.96; C 1.61 6.36 3.38; C -0.54 7.54 4.11"}}, {"copies": 4, "per_nm²": 2.7, "each_further_copy_eV": {"rev-vdW-DF2": 10.89, "r²SCAN+rVV10": 11.63, "optB88-vdW": 10.56, "RPBE": 16.09, "range": "5.53 eV, 45% of their mean size (1.07 eV without RPBE)", "signs": "agree"}, "mean_of_all_copies_eV": {"rev-vdW-DF2": 6.53, "r²SCAN+rVV10": 7.31, "optB88-vdW": 6.17, "RPBE": 10.59}, "in_rev-vdW-DF2": {"copies_by_their_bonds": {"N to 1 Al (×2)": 2, "N to 1 Al; N to 1 Cu": 1, "N to 1 Al": 1}, "bonds_to_the_slab_Å": {"N–Al": "1.92 to 2.04", "N–Cu": "2.09"}, "to_the_nearest_other_copy_Å": "2.99", "mean_bader_charge_e": -0.94, "work_function_eV": 2.63, "largest_move_of_a_slab_atom_Å": 0.79, "structure_Å": "C 8.69 2.13 4.35; C 8.63 1.85 2.86; N 7.55 2.30 2.17; C 6.24 1.99 2.80; C 5.91 2.68 4.14; C 6.14 0.47 2.93; N 9.63 1.24 2.25; C 10.72 0.73 3.10; C 11.75 0.04 2.24; C 10.25 -0.28 4.16; C 2.56 7.00 4.71; C 3.25 7.90 3.69; N 3.50 7.31 2.43; C 4.45 6.17 2.62; C 5.22 6.12 3.95; C 3.86 4.79 2.46; N 3.65 9.10 3.97; C 3.57 9.67 5.33; C 2.25 9.62 6.12; C 4.72 9.18 6.21; C -3.23 9.15 4.25; C -2.88 8.94 2.79; N -3.57 8.03 2.09; C -4.75 7.40 2.76; C -4.41 6.58 4.03; C -5.89 8.40 2.92; N -1.90 9.69 2.23; C -0.73 10.17 3.04; C -0.84 10.61 4.51; C 0.38 9.13 3.01; C 0.76 4.33 3.69; C 0.01 3.55 2.63; N -1.15 3.97 2.15; C -1.83 5.02 2.96; C -1.16 6.38 2.79; C -2.01 4.62 4.45; N 0.69 2.51 2.09; C 1.44 1.63 3.04; C 0.79 1.48 4.44; C 2.90 1.97 3.20"}}], "denser_layers": "The search stopped once further copies bound over 3.5 eV more weakly than a lone one on PET-MAD. ", "lower_structures": ["In rev-vdW-DF2, with 4 in the cell, a start in which one of the slab's atoms left its site ended 0.46 eV a cell lower, so that layer is at best metastable."], "whether_the_methods_agree_on_further_copies": {"margin_eV": 0.05, "on_each_member's_sign": {"agree": 4, "disagree": 0}, "on_each_pair's_order": {"agree": 5, "disagree": 1}}, "run_times": ["a search for a fragment's layers with the learned potential PET-MAD (300 atoms): 6,220 s on 16 vCPUs (AMD EPYC).", "anneals by molecular dynamics, and relaxations with a learned potential, and not DFT, 4 runs (165 to 246 atoms): 122 to 154 s each on one shared H100.", "relaxations with a learned potential, and not DFT, 4 runs (165 to 246 atoms): 2 to 4 s each on one shared H100.", "rev-vdW-DF2 relaxation of a slab in our DFT code, 19 runs (138 to 246 atoms): 83 to 1,223 s each on 16 vCPUs (AMD EPYC, Intel Xeon).", "rev-vdW-DF2 single point on a slab in our DFT code, with a search for lower electronic states, 3 runs (138 to 165 atoms): 90 to 1,116 s each on 16 vCPUs (AMD EPYC).", "r²SCAN+rVV10 single point on a slab in our DFT code, with a search for lower electronic states, 3 runs (138 to 192 atoms): 339 to 598 s each on 16 vCPUs (AMD EPYC).", "optB88-vdW single point on a slab in our DFT code, with a search for lower electronic states, 3 runs (138 to 192 atoms): 152 to 192 s each on 16 vCPUs (AMD EPYC, Intel Xeon).", "RPBE single point on a slab in our DFT code, with a search for lower electronic states, 3 runs (138 to 192 atoms): 108 to 128 s each on 16 vCPUs (AMD EPYC, Intel Xeon).", "a run of our DFT code that needed more memory (192 atoms): 346 s on 16 vCPUs (AMD EPYC).", "rev-vdW-DF2 single point on a slab in our DFT code, with a search for lower electronic states, 3 runs (192 to 246 atoms): 506 to 1,879 s each on 32 vCPUs (Intel Xeon).", "r²SCAN+rVV10 single point on a slab in our DFT code, with a search for lower electronic states, 2 runs (219 to 246 atoms): 350 to 945 s each on 32 vCPUs (AMD EPYC, Intel Xeon).", "optB88-vdW single point on a slab in our DFT code, with a search for lower electronic states, 2 runs (219 to 246 atoms): 84 to 111 s each on 32 vCPUs (Intel Xeon).", "RPBE single point on a slab in our DFT code, with a search for lower electronic states, 2 runs (219 to 246 atoms): 71 to 313 s each on 32 vCPUs (Intel Xeon)."]}